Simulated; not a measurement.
{"formula": "V4O5F7", "space_group": "P1", "property": "Bader charges", "method": {"name": "r²SCAN+U (U = 1 eV on V), with Bader's analysis of the density", "program": "our DFT code", "known_error": "In our tests on over 100 crystals, our DFT code's and VASP's mean charges of an element differed by 0.01 e in the median, and by about 0.3 e at most, in perchlorates, where our DFT code's match a calculation with all the electrons."}, "notes": ["Sites are numbered by element in the order of the structure's list, and are given only where an element's atoms differ by 0.05 e or more.", "A Bader charge is not an oxidation state: in a salt it's usually smaller, and in an alloy it also counts how the atoms share the space.", "Our own script averages the atoms' charges, and gives any maximum of the density on a bond between two like atoms of a non-metal or metalloid to those atoms.", "The remaining notes are on the crystal's structure and ground state.", "In our tests on five chlorides and bromides, the gap in r²SCAN with a U was up to 1.5 eV too narrow. We have tested no fluoride, whose gap may be several eV too narrow.", "r²SCAN+U can choose the wrong magnetic order, or give one to a crystal that really has none.", "A U can give moments to a compound with one d electron that really has none, as it does the metal SrVO₃, and VO₂, whose ions really pair."], "values": {"mean_charges_e": {"V": 2.33, "O": -0.87, "F": -0.71}, "charges_of_unlike_sites_e": {"V1": 2.3, "V2": 2.28, "V3": 2.31, "V4": 2.41, "O1": -0.89, "O2": -0.84, "O3": -0.89, "O4": -0.86, "O5": -0.89}, "mean_basin_volumes_Å3": {"V": 6.9, "O": 14.6, "F": 13.7}}, "structure": {"cell": {"a": 5.267, "b": 5.145, "c": 8.829, "alpha": 90.4, "beta": 106.15, "gamma": 118.83}, "sites": [["V", "1a", 0, 0, 0], ["V", "1a", -0.0049, 0.5227, 0.4943], ["V", "1a", 0.4494, 0.2273, 0.7437], ["V", "1a", 0.5204, 0.7646, 0.253], ["O", "1a", 0.2219, 0.9328, 0.6012], ["O", "1a", 0.2101, 0.5543, 0.3889], ["O", "1a", 0.2316, 0.0633, 0.8962], ["O", "1a", 0.7075, 0.9487, 0.1346], ["O", "1a", 0.7146, 0.6033, 0.3438], ["F", "1a", 0.2036, 0.4268, 0.0982], ["F", "1a", 0.2236, 0.9232, 0.1875], ["F", "1a", 0.2219, 0.4344, 0.684], ["F", "1a", 0.726, 0.4729, 0.6374], ["F", "1a", 0.7094, 0.0848, 0.4292], ["F", "1a", 0.7237, 0.0822, 0.8402], ["F", "1a", 0.7271, 0.5806, 0.9287]], "relaxed_in": "r²SCAN+U (U = 1 eV on V)", "starting_structure": "a calculated one from the Alexandria database"}, "ground_state": {"method": "r²SCAN+U", "program": "our DFT code", "energy_above_hull_meV_per_atom": 10, "magnetic_order": "antiferromagnetic"}, "run_times": {"this_property": ["Our DFT code, r²SCAN+U single point with Bader charges (32 atoms, 128 k-points, spin-polarised): 6.4 min on 16 vCPUs (Intel Xeon)."]}}